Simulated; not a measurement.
{"formula": "SrCu2Bi2", "space_group": "P2_1/m", "property": "Bader charges", "method": {"name": "r²SCAN+rVV10, with Bader's analysis of the density", "program": "our DFT code", "known_error": "In our tests on over 100 crystals, our DFT code's and VASP's mean charges of an element differed by 0.01 e in the median, and by about 0.3 e at most, in perchlorates, where our DFT code's match a calculation with all the electrons."}, "notes": ["Sites are numbered by element in the order of the structure's list, and are given only where an element's atoms differ by 0.05 e or more.", "A Bader charge is not an oxidation state: in a salt it's usually smaller, and in an alloy it also counts how the atoms share the space.", "Our own script averages the atoms' charges, and gives any maximum of the density on a bond between two like atoms of a non-metal or metalloid to those atoms.", "Electrons between the atoms, as in an electride, count as an atom's unless the density has a maximum there.", "The values leave out spin–orbit coupling."], "values": {"mean_charges_e": {"Sr": 1.41, "Cu": -0.2, "Bi": -0.5}, "charges_of_unlike_sites_e": {"Cu1": -0.26, "Cu2": -0.15, "Bi1": -0.66, "Bi2": -0.34}, "mean_basin_volumes_Å3": {"Sr": 20.4, "Cu": 17.8, "Bi": 32.1}}, "structure": {"cell": {"a": 4.762, "b": 4.584, "c": 11.006, "beta": 91.22}, "sites": [["Sr", "2e", 0.2236, 0.25, 0.2383], ["Cu", "2e", 0.2513, 0.25, 0.637], ["Cu", "2e", 0.8308, 0.25, 0.9992], ["Bi", "2e", 0.3084, 0.25, 0.8751], ["Bi", "2e", 0.7479, 0.25, 0.5019]], "relaxed_in": "r²SCAN+rVV10", "starting_structure": "a calculated one from the Alexandria database"}, "ground_state": {"method": "r²SCAN+rVV10", "program": "our DFT code", "energy_above_hull_meV_per_atom": 107, "magnetic_order": "none"}, "run_times": {"this_property": ["Our DFT code, r²SCAN+rVV10 single point with Bader charges (10 atoms, 384 k-points): 23 s on 16 vCPUs (AMD EPYC)."]}}